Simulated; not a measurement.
{"formula": "Ba3Te2O9", "space_group": "R-3c", "property": "lattice thermal conductivity", "of": {"temperature_K": 600}, "method": {"name": "the phonons' Boltzmann equation with three-phonon, four-phonon and isotope scattering, and wave-like tunnelling between branches, on forces from r²SCAN", "program": "The DFT code, phono3py 4.13 and FourPhonon 1.3, with our own scripts for the force constants", "known_error": "In our tests near 300 K, some in PBEsol, crystals that were too anharmonic for this method or had imaginary modes came out at 0.3 to 4 times the measured value."}, "notes": ["The crystal is taken as perfectly ordered, and any mixing of its elements on one kind of site, as in a solid solution, would usually lower the conductivity, and greatly if their masses differ widely.", "An element's sites are numbered in the order in which the structure lists them.", "Wavevectors q are in the reciprocal axes of the conventional cell.", "The values leave out spin–orbit coupling.", "The remaining notes are on the crystal's structure and ground state.", "The gap in r²SCAN is typically 20 to 30% too narrow, by our tests."], "caution": "Some of these results are doubtful; see the notes after them.", "structure": {"cell": {"a": 10.184, "c": 14.294}, "sites": [["Ba", "18e", 0.3389, 0, 0.25], ["Te", "12c", 0, 0, 0.1489], ["O", "18e", 0.8571, 0, 0.25], ["O", "36f", 0.0024, 0.1664, 0.4072]], "relaxed_in": "r²SCAN", "starting_structure": "a calculated one from the Alexandria database"}, "values": {"conductivity_W_per_m_K": null}, "ground_state": {"method": "r²SCAN", "program": "dft", "energy_above_hull_meV_per_atom": 7, "magnetic_order": "none"}, "notes_on_the_results": {"notes": ["The conductivity isn't settled, since at 600 K the calculated widths of its phonons are on average 8.5% of their frequencies, and we trust this perturbation theory only up to 8%. The fitted force constants give no imaginary phonon.", "The solution itself came to 0.75 W/(m K), as a mean over directions. That and the figures below may be far off, and count as no values. In our tests, crystals that were too anharmonic mostly came out at 0.4 to 0.9 times their measured conductivities, but CuI at 4 times. The force constants were fitted to the forces in 50 randomly displaced supercells, with Born charges found by perturbation theory with r²SCAN.", "By direction, the solution came to 0.66 W/(m K) in the plane of a and b, and 0.95 along c.", "The heat capacity is 2.53 MJ/(m³ K). In displacements as large as classical thermal motion's, the cubic forces are 21% of the harmonic ones. The strongest bonds set that figure, which says little of a loosely held atom. Over all the modes, most of which carry little heat, the phonons' widths are on average 8.5% of their frequencies. Four-phonon collisions make 20% of the scattering of those that carry the heat.", "Half of the heat is carried by phonons below 89 cm⁻¹, and nine tenths below 416, in a spectrum that reaches 753 and whose widest gap runs from 625 to 694. Half is carried by free paths of over 0.99 nm, in modes that hold 4.5% of the heat capacity. Half is carried by phonons that are faster than 1.7 km/s, and half by those that live longer than 0.60 ps. These medians follow whichever modes still carry the heat, so more scattering can raise them.", "By frequency, in steps of 100 cm⁻¹ from zero, the shares of the heat are 54, 15, 7, 12, 4 and 3%, with 4% above 600. By branch, counted from the lowest at each wavevector, the first 6 carry 12, 14, 7, 2, 2 and 2%, and the other 78 together 61%.", "These are the 8 modes with the largest shares of the heat on this mesh of 225 wavevectors, each with its number of equivalent wavevectors, its frequency, speed and lifetime, and their joint share: branch 2 at q = (1/5, 0, 0), ×6, 20 cm⁻¹, 2.6 km/s, 8.7 ps, 8.0%; branch 3 at q = (1/5, 0, 0), ×6, 36 cm⁻¹, 4.1 km/s, 1.0 ps, 2.3%; branch 7 at q = (1/5, 1/5, 0), ×6, 63 cm⁻¹, 4.2 km/s, 1.1 ps, 2.0%; branch 1 at q = (1/5, 0, 1/3), ×6, 23 cm⁻¹, 2.5 km/s, 1.9 ps, 1.5%; branch 1 at q = (1/5, 1/5, 1/3), ×12, 29 cm⁻¹, 2.6 km/s, 0.66 ps, 1.4%; branch 8 at q = (2/5, 0, 0), ×6, 71 cm⁻¹, 3.9 km/s, 0.80 ps, 1.2%; branch 3 at q = (0, 1/5, 1/3), ×6, 38 cm⁻¹, 3.4 km/s, 0.74 ps, 1.1%; branch 2 at q = (0, 1/5, 1/3), ×6, 26 cm⁻¹, 2.4 km/s, 1.2 ps, 1.1%. The modes nearest Γ also stand for the longer waves that the mesh misses, so their shares, and those of the lowest frequencies, depend on the mesh. The four-phonon rates are sampled at random, so the lifetime and share of a mode that is scattered mostly that way can be far off.", "It would be 16% higher without four-phonon scattering, the same with one isotope of each element, and 2% lower by relaxation times, which treat every collision as resisting the flow. Tunnelling between modes gives 56% of it, or 0.42 W/(m K), which is left out of the shares of the heat above. Our own correction for the longest sound waves, which phono3py's mesh samples poorly, gives 3% of the conductivity. In grains of 100 nm, whose walls scatter every phonon, it is 0.74 W/(m K), or 99% as much. That includes 0.42 W/(m K) of tunnelling, which was calculated again with the walls' scattering added to the modes' widths. Of the heat in those grains, tunnelling aside, half is carried below 91 cm⁻¹ and nine tenths below 439, and the lowest three branches carry 31%. With tunnelling, the conductivity within such a grain is 0.65 W/(m K) along a, 0.65 along b and 0.94 along c. Tunnelling isn't calculated again for the mean values without four-phonon scattering and with one isotope of each element, but is held at 0.42 W/(m K).", "By the fitted force constants, the lowest optical mode at Γ is 46 cm⁻¹, with 60% of its kinetic energy on Ba, 30% on Te and 10% on O; and the lowest mode of the waves that double the cell, at q = (0, 1/2, 1), is 19 cm⁻¹, moving the atoms mostly along c, with 49% of its kinetic energy on Te, 26% on Ba and 25% on O (16% on O2). Under 40 cm⁻¹ the fit can be off by tens of cm⁻¹, and can hide a weak instability. A mode can be low because its atoms are heavy, so these shares needn't show which atom is held most loosely.", "At 600 K its phonons are strongly damped. Heat then also shifts their frequencies, which is left out, and can change the value by a third or more.", "A separate calculation of its harmonic spectrum, by frozen waves, found no imaginary mode at its own wavevectors.", "The remaining notes are on the crystal's structure and ground state.", "The crystal lies 7 meV per atom above another structure of this formula, a measured one (COD 1524605) in space group P6_3/mmc."]}, "run_times": {"this_property": ["Drawing of randomly displaced supercells: 3 s on 4 vCPUs (AMD EPYC).", "r²SCAN single point, 54 runs: from 6 s (84 atoms, 4 k-points) to 91 s (140 atoms, 4 k-points) on 16 vCPUs, summing to 22 min.", "r²SCAN DFPT permittivity and Born charges with their ground state (28 atoms, 3×3×3 k-mesh, further k-points of its own for the field's response): 35 s on 16 vCPUs (Intel Xeon).", "phono3py and FourPhonon, phonon Boltzmann transport with three-phonon scattering and randomly sampled four-phonon processes, after a fit of force constants to given forces (28 atoms, 225 three-phonon q-points): 4.0 min on 16 vCPUs (Intel Xeon).", "Together these used 7.2 vCPU-hours."]}}